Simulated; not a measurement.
{"step": "CHCHCHCHCCH* → CHCHCH* + CHCCH*", "face": "PtSi(011)", "about": "Part of a network of reactions for the thermal atomic layer deposition of PtSi on itself. The slab was cut from the crystal at rev-vdW-DF2's lattice (a = 5.657, b = 3.626, c = 5.967 Å), and is 8.2 Å thick, with its lowest 50% of atoms held and Si outermost. In rev-vdW-DF2 it had the lowest surface energy of 37 endings of 9 low-index faces that aren't polar, each in its smallest cell, at chemical potentials midway between those of the film's equilibria with its two neighbouring solids. In rev-vdW-DF2's tests of this slab with Cl, CO and an adatom, a finer k-mesh than the energies' moved an energy of adsorption by up to 0.02 eV (1.4%), and more held layers by 0.11 eV (9.7%), where the percentages are of those energies' mean size.", "method": "Plane-wave PAW DFT in our DFT code. rev-vdW-DF2 made the structures and vibrations, from starts that learned potentials proposed, and r²SCAN+rVV10, optB88-vdW and RPBE are single points on those structures. optB88-vdW is close kin to rev-vdW-DF2, so their agreement shows little, and RPBE has no dispersion, so it binds large fragments too weakly. A star marks what is adsorbed. Each fragment is alone in its cell on a clean face, where a film that grows is crowded and rough. Energies are electronic, with no zero-point energy unless they say so. The slab is Pt48Si48, with its lowest 48 atoms held, in a cell of 1.58 nm² by 25 Å, with a dipole correction. Its k-mesh is 2×2 shifted for structures and 2×2 shifted for energies, which are extrapolated from a Gaussian smearing of 0.2 eV. Each energy had a search for lower electronic states. rev-vdW-DF2's also tested for a magnet, and the other methods have spin only where it found one. Wavenumbers are with the slab held still, so by the reduced mass the stretch of a bond to one of its atoms is too low, by up to about half where that atom is much the lighter. Reactants and products are each at their lowest found, and apart, from runs that aren't among those timed here. Atoms count as bonded within 1.22 times the sum of their covalent radii plus 0.1 Å, and hollows of different stacking aren't told apart.", "search": "The learned potential PET-MAD began 18 scans and 40 guesses with the bonds half made, and refined the lowest, which it also tried at 24 other places. Another learned potential climbed from 32 copies of the lowest tops. DFT tried 2 of the lowest paths, and a lower one may exist. Moves between sites and conformers are taken to be faster than the step. One calculator jumped between all these structures, which is the likely cause of any warning on its trajectory's energy.", "known_errors": ["Against 15 barriers of small molecules on Ru, Rh, Ir and NiAl, derived from measurements (three are those of functionals that match molecular beams, one of them RPBE), the mean absolute error was 0.41 eV (46% of the mean size) in rev-vdW-DF2, 0.50 (55%) in r²SCAN+rVV10, 0.35 (39%) in optB88-vdW and 0.16 (18%) in RPBE. On average rev-vdW-DF2 put the 7 from the gas 0.56 eV (77%) too low, the 5 splittings on the surface 0.29 eV (31%) too low and the 3 recombinations 0.28 eV (22%) too high. In rev-vdW-DF2, 29 differences between them of over 0.2 eV (0.87 on average) were 58% off, and 86% had the right sign. So rev-vdW-DF2 missed our pass mark (0.2 eV and 25%, with differences under 50% off and 85% right in sign). RPBE met it. Trends between faces are barely tested. No measured case had a halogen, a precursor or a large ligand, or was on Mo or a silicide.", "A random 162 steps were searched again on PET-MAD alone, about three times as hard and from another seed. In rev-vdW-DF2 its top was over 0.1 eV lower (about 14% of a typical barrier) in 24, and that much higher in 11. Only 10 of the lower ones were converged saddles that lead to the products, and those were at most 0.5 eV lower.", "As a test of the program alone, VASP made r²SCAN+rVV10 single points on the same structures for 1099 steps of smaller fragments without spin. Its barriers differed from our DFT code's by a mean 0.004 eV (0.6% of their mean size), and by at most 0.03."], "outcome": "The top is a saddle that was converged on DFT's forces, with a negative curvature along its mode. DFT relaxations from its two sides gave the structures before and after it. Those could stop at 0.05 eV/Å, so either may be a shelf and no true minimum.", "top_above_the_reactants_eV": {"rev-vdW-DF2": 1.44, "r²SCAN+rVV10": 1.52, "optB88-vdW": 1.49, "RPBE": 1.63, "range": "0.19 eV, 12% of their mean size (0.08 eV without RPBE)"}, "reaction_energy_eV": {"rev-vdW-DF2": 0.09, "r²SCAN+rVV10": -0.02, "optB88-vdW": 0.13, "RPBE": 0.12, "range": "0.15 eV, of values near zero (0.15 eV without RPBE)", "signs": "too near zero to tell"}, "rates": {"about": "By transition-state theory, at kT/h over the highest in free energy of the top and the two sides, with no tunnelling, diffusion or count of equivalent paths. Where two fragments meet, a constant is per site, and is to be multiplied by both coverages. The adsorbate's atoms vibrate harmonically on a rigid slab, with imaginary modes and those under 50 cm⁻¹ raised to that, which understates the entropy of what is loosely bound.", "°C": [200, 300, 400], "forward": {"rev-vdW-DF2_zero_point_change_to_the_top_eV": -0.09, "rev-vdW-DF2_prefactor_over_the_top_at_300_°C_per_s": "6.9e+12", "log10_rate_constant_per_s": {"rev-vdW-DF2": [-1.7, 0.9, 2.8], "r²SCAN+rVV10": [-2.5, 0.3, 2.2], "optB88-vdW": [-2.2, 0.5, 2.4], "RPBE": [-3.7, -0.8, 1.3], "range": [2.0, 1.7, 1.5], "range_without_RPBE": [0.8, 0.6, 0.6]}}, "backward": {"rev-vdW-DF2_zero_point_change_to_the_top_eV": -0.02, "rev-vdW-DF2_prefactor_over_the_top_at_300_°C_per_s": "5.5e+12", "log10_rate_constant_per_s": {"rev-vdW-DF2": [-1.4, 1.1, 2.8], "r²SCAN+rVV10": [-3.4, -0.5, 1.5], "optB88-vdW": [-1.5, 1.0, 2.8], "RPBE": [-3.1, -0.3, 1.6], "range": [2.0, 1.6, 1.3], "range_without_RPBE": [2.0, 1.6, 1.3]}}}, "in_rev-vdW-DF2": {"apart": {"CHCHCHCHCCH*": "C to 1 Si (×3)", "CHCHCH*": "C to 1 Pt and 1 Si; C to 1 Si", "CHCCH*": "C to 1 Si (×2)"}, "along_the_path": {"before": {"eV_against_the_top_on_the_structures_mesh": -0.72, "parting_C4–C6_Å": 1.54, "bonded": "C to 1 Si (×3); C to 1 Pt"}, "top": {"eV_against_the_top_on_the_structures_mesh": 0.0, "parting_C4–C6_Å": 2.21, "bonded": "C to 1 Si (×3); C to 1 Pt"}, "after": {"eV_against_the_top_on_the_structures_mesh": -0.5, "parting_C4–C6_Å": 3.66, "bonded": "C to 1 Si (×3); C to 1 Pt"}}, "at_the_top": {"bonds_to_the_slab_Å": {"C1–Si(s)": [1.94], "C4–Si(s)": [1.93], "C6–Pt(s)": [2.15], "C10–Si(s)": [1.85]}, "own_bonds_Å": {"C1–C3": 1.3, "C3–C4": 1.34, "C6–C8": 1.44, "C8–C10": 1.37}, "bader_charge_e": -1.86, "bader_charges_e": {"C1": -0.52, "C3": -0.25, "C4": -0.53, "C6": -0.17, "C8": 0.01, "C10": -0.73}, "work_function_eV": {"clean": 5.07, "with_it": 4.52}, "d_band_centre_of_the_bonded_atoms_when_clean_eV": -3.52, "largest_move_of_a_slab_atom_Å": 0.2, "wavenumbers_cm-1": "356i 102 137 169 202 233 372 385 408 425 521 549 586 610 708 721 806 893 932 986 1014 1028 1078 1151 1180 1307 1455 1763 2998 3048 3055 3058 3064", "structure_Å": "C1 0.00 0.00 1.64; H2 0.57 -0.84 2.05; C3 0.17 1.26 1.94; C4 0.34 2.57 1.76; H5 -0.02 3.32 2.47; C6 2.47 2.88 1.24; H7 2.68 1.85 1.54; C8 2.80 3.94 2.15; H9 2.89 3.68 3.21; C10 2.99 5.23 1.74; H11 3.24 6.00 2.48; Si(s) -0.90 -0.28 -0.06; Si(s) 0.27 3.01 -0.12; Pt(s) 2.55 3.29 -0.87; Si(s) 2.76 5.63 -0.04"}}, "run_times": ["a search for a fragment's poses with the learned potential PET-MAD (107 atoms): 668 s on 16 vCPUs (AMD EPYC).", "a search for a step's saddles with the learned potential PET-MAD (107 atoms): 1,296 s on 16 vCPUs (Intel Xeon).", "rev-vdW-DF2 search for a saddle and its ends in our DFT code, with the learned potential PET-MAD choosing the steps, 2 runs (107 atoms): 645 to 2,020 s each on 16 vCPUs (AMD EPYC, Intel Xeon).", "rev-vdW-DF2 relaxation of a slab in our DFT code (96 atoms): 43 s on 16 vCPUs (AMD EPYC).", "rev-vdW-DF2 single point on a slab in our DFT code, with a search for lower electronic states, 3 runs (96 to 107 atoms): 25 to 297 s each on 16 vCPUs (AMD EPYC).", "r²SCAN+rVV10 single point on a slab in our DFT code, with a search for lower electronic states, 2 runs (96 to 107 atoms): 137 to 177 s each on 16 vCPUs (AMD EPYC).", "optB88-vdW single point on a slab in our DFT code, with a search for lower electronic states, 2 runs (96 to 107 atoms): 42 to 53 s each on 16 vCPUs (AMD EPYC).", "RPBE single point on a slab in our DFT code, with a search for lower electronic states, 2 runs (96 to 107 atoms): 25 to 37 s each on 16 vCPUs (AMD EPYC).", "searches for saddles and their ends with a learned potential, and not DFT (107 atoms): 7 s on one shared H100.", "rev-vdW-DF2 force constants of an adsorbate by finite differences in our DFT code, 2 runs (107 atoms): 702 to 1,537 s each on 16 vCPUs (AMD EPYC, Intel Xeon)."]}